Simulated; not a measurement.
{"formula": "CaThCl6", "space_group": "R-3", "property": "relaxed structure and formation energy", "method": {"name": "r²SCAN+rVV10", "program": "our DFT code"}, "notes": ["A learned potential took the relaxation's first steps, and DFT finished it. No distortion of lower symmetry was looked for, except any that an order of spins or orbitals brings, so the crystal may be unstable against one.", "The values with spin–orbit coupling rest on a further run, with no atom moved. All the others leave it out. In our tests on ThN and ThTe, the coupling raised the formation energy by 0.01 eV per atom in our DFT code, but by 0.06 and 0.03 in VASP.", "The hull is built from a list of measured and predicted phases of these elements, in the same method. Most of those were relaxed by a learned potential and then loosely by DFT, which in a few left the potential's cell as it was.", "In our tests the cohesive energies of Th to Cm missed by up to 1 eV per atom.", "The formation energy is relative to fcc Ca, fcc Th and Cl₂ molecules.", "Our list of phases has no other structure of this formula, so none was compared.", "Thorium has no stable isotope, so this crystal is radioactive.", "The gap of a halide in r²SCAN+rVV10 is typically 25 to 35% too narrow, by our tests.", "With spin–orbit coupling a gap in r²SCAN+rVV10 is usually too narrow, so it needn't be nearer the real one than the gap without."], "structure": {"cell": {"a": 6.576, "c": 18.757}, "sites": [["Ca", "3a", 0, 0, 0], ["Th", "3b", 0, 0, 0.5], ["Cl", "18f", 0.0038, 0.3284, 0.2496]], "relaxed_in": "r²SCAN+rVV10", "before_relaxation": {"source": "a calculated one from the Alexandria database", "space_group": "R-3", "cell": {"a": 6.942, "c": 18.964}, "sites": [["Ca", "3a", 0, 0, 0], ["Th", "3b", 0, 0, 0.5], ["Cl", "18f", 0.0061, 0.3616, 0.2492]]}}, "values": {"formation_energy_eV_per_atom": -2.617, "energy_above_hull_meV_per_atom": 54, "cohesive_energy_eV_per_atom": 4.67, "band_gap_eV": 5.15, "gap_is_direct": false, "least_direct_gap_eV": 5.16, "density_g_per_cm3": 3.44, "volume_Å3_per_atom": 29.27, "magnetic_order": "none", "formation_energy_with_spin_orbit_eV_per_atom": -2.617, "band_gap_with_spin_orbit_eV": 5.04, "least_direct_gap_with_spin_orbit_eV": 5.04, "dimensions_of_bonding": 3, "is_polar": false, "nearest_neighbours_Å": {"Th–Cl": 2.69, "Ca–Cl": 2.73}, "neighbours": {"Ca": "6 Cl at 2.73 Å [CaCl₆ octahedron]", "Th": "6 Cl at 2.69 Å [ThCl₆ octahedron]", "Cl": "1 Th at 2.69 Å and 1 Ca at 2.73 Å"}, "lowest_mixture_of_other_formulas": [{"formula": "ThCl4", "space_group": "I4_1/a", "share_of_atoms": 0.625, "formation_energy_eV_per_atom": -2.589, "structure_is_from": "the Materials Project"}, {"formula": "CaCl2", "space_group": "Pbca", "share_of_atoms": 0.375, "formation_energy_eV_per_atom": -2.808, "structure_is_by_analogy": true}], "energy_above_that_mixture_meV_per_atom": 54}, "notes_on_the_results": {"notes": ["Through its 6 Cl, Ca shares corners with 6 Th. Through its 6 Cl, Th shares corners with 6 Ca.", "The CaCl₂ in the mixture lies 10 meV per atom below a measured form, which is in space group Pnnm (COD 1011280).", "No moments survive from a start with parallel spins.", "The band gap is indirect, from a point near k = (0.17, 0.22, 0.03) to the zone-boundary point k = (0.5, 0, 0.5). The least direct gap lies at a point near k = (0.52, −0.22, 0.07). Here k is in the reciprocal axes of the conventional cell."], "on_the_method": {"known_error": "On compounds with a large volume per atom in our tests, it missed measured formation enthalpies by 0.06 eV per atom and volumes by 1.7% on average. Its competing phases and elements may have used any of our builds. Put on one zero, their energies agreed within 0.13 meV per atom in nine of ten, but about one magnetic run in fifty ended in another state."}}, "run_times": {"relaxation_and_ground_state": ["The learned potential PET-MAD, first guess at the structure, which DFT may not use (8 atoms): 12 s on 4 vCPUs (AMD EPYC).", "Our DFT code, r²SCAN+rVV10 single point, 3 runs (8 atoms): from 6 s (3×3×3 k-mesh) to 10 s (50 k-points, spin-polarised) on 4 vCPUs (Intel Xeon), summing to 25 s.", "Our DFT code, r²SCAN+rVV10 relaxation (8 atoms, 50 k-points, 6 steps): 12 s on 4 vCPUs (Intel Xeon).", "Our DFT code, r²SCAN+rVV10 single point with band energies, 3 runs (8 atoms, 50 k-points): from 9 s (bands at 65 k-points) to 12 s (bands at 53 k-points) on 4 vCPUs (Intel Xeon), summing to 30 s.", "Our DFT code, r²SCAN+rVV10+SOC single point with band energies, 2 runs (8 atoms, 3×3×3 k-mesh): 6 s (with a search for the band edges over many further k-points) and 7 s (bands at 12 k-points) on 16 vCPUs (Intel Xeon).", "Together these used 8.7 vCPU-minutes."]}}